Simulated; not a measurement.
{"formula": "Ti2FeRh9", "space_group": "P4/mmm", "property": "orbital make-up of the electronic states", "method": {"name": "r²SCAN, with Löwdin's projections of the states", "program": "our DFT code", "known_error": "In our tests on 61 crystals, our DFT code and VASP agreed within 0.05 eV on a centre and 1 point on a share nine times in ten, but another choice of orbitals often changes a share by 10 to 60% of itself, and typically moves a centre by 0.1 eV, or by 0.3 for an early metal's d and 0.7 for a metal's p."}, "notes": ["Our DFT code projects the states on free atoms' orbitals, made orthogonal by Löwdin's method, and our own script averages over energy, so counts and shares are approximate.", "A shell's centre is the mean energy of the middle 80% of its filled states, over all its element's atoms, and its marks are the means around their 10% and 90% points. Its count includes its share of the bonds, so a formally empty shell has one too.", "Energies are from the Fermi level, and states are counted down to −12 eV, or −17 for Ti 3d. A shell may have gaps between its marks, so its centre is a mean and needn't be a level. Weight in a distant band can pull a mark far out, and the centre too.", "Densities of states are of both spins, and are converged to about 5%, except beside narrow peaks and in dips. Those at the Fermi level are averaged over about 0.1 eV, so beside a steep edge they take in its tail.", "The rest of the states lies in shells that aren't named, such as most elements' outer s, or in no orbital, as between the atoms. Most metals' empty p shells aren't projected on, so their neighbours' counts and shares take in part of that weight.", "The remaining notes are on the crystal's structure and ground state.", "r²SCAN puts the magnetic metals Cr, Fe and Co too low in energy beside many of their compounds, so one that has been made can seem unstable, most of all where that element is among its competing phases.", "r²SCAN can give a metal moments that are too large, or that the real one lacks, and can choose the wrong order."], "structure": {"cell": {"a": 3.805, "c": 11.422}, "sites": [["Ti", "2g", 0, 0, 0.3323], ["Fe", "1a", 0, 0, 0], ["Rh", "1c", 0.5, 0.5, 0], ["Rh", "2e", 0, 0.5, 0.5], ["Rh", "2h", 0.5, 0.5, 0.3323], ["Rh", "4i", 0, 0.5, 0.1642]], "relaxed_in": "r²SCAN", "starting_structure": "a calculated one from the Alexandria database"}, "values": {"filled_shells": {"Ti 3d": {"electrons_per_atom": 2.7, "centre_eV": -2.45, "lower_mark_eV": -4.9, "upper_mark_eV": -0.5}, "Fe 3d": {"electrons_per_atom": 6.4, "centre_eV": -3.57, "lower_mark_eV": -5.3, "upper_mark_eV": -0.9}, "Rh 4d": {"electrons_per_atom": 8.2, "centre_eV": -2.87, "lower_mark_eV": -5.0, "upper_mark_eV": -0.8}}, "states_at_the_fermi_level_per_eV_per_atom": 0.74, "mean_states_per_eV_per_atom_in_ranges_from_the_fermi_level": {"−1.5 to 0 eV": 1.27, "−0.3 to 0 eV": 0.88, "0 to 0.3 eV": 0.71, "0 to 1.5 eV": 0.77}, "shares_at_the_fermi_level_percent": {"Rh 4d": 68, "Ti 3d": 12, "Fe 3d": 5, "the rest": 15}, "states_at_the_fermi_level_per_eV_per_atom_of_its_element": {"Ti 3d": 0.51, "Fe 3d": 0.44, "Rh 4d": 0.67}}, "ground_state": {"method": "r²SCAN", "program": "our DFT code", "energy_above_hull_meV_per_atom": 7, "magnetic_order": "ferromagnetic"}, "notes_on_the_results": {"notes": ["Within 1.5 eV of the Fermi level the density of states, per eV and atom and averaged over about 0.1 eV, is highest (1.79) at −1.05 eV. Within 1.5 eV of the Fermi level it is lowest (0.58) at +0.45 eV."]}, "run_times": {"this_property": ["Our DFT code, r²SCAN single point with density of states (12 atoms, 243 k-points, 1,734-point k-mesh for the density of states, spin-polarised): 52 s on 16 vCPUs (AMD EPYC)."]}}